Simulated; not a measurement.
{"material": "Ba₀.₅Pb₀.₅HfO₃/Sr₀.₅Pb₀.₅Zr₀.₇₅Sn₀.₂₅O₃ on LaScO₃(001)", "family": "junctions of perovskite oxides", "design": {"substrate": "LaScO3", "face": "001", "first": "Ba0.5Pb0.5HfO3", "second": "Sr0.5Pb0.5Zr0.75Sn0.25O3"}, "junction": "Ba₀.₅Pb₀.₅HfO₃/Sr₀.₅Pb₀.₅Zr₀.₇₅Sn₀.₂₅O₃ on LaScO₃(001)", "structure": "perovskite", "substrate": "LaScO₃", "face": "(001)", "method": {"program": "dft", "version": "0.2.0 for most permittivities and relaxations of superlattices", "settings": "PAW at 520 eV. Each layer is relaxed in r²SCAN as a strained bulk crystal. Its band edges are those of a dielectric-dependent hybrid, which is PBE0 with its share of exact exchange set once to the inverse of the layer's electronic permittivity in r²SCAN. r²SCAN adds the shifts from a finer k-mesh and from spin–orbit coupling. The potentials at the atoms of an r²SCAN superlattice line up the two layers, whose middles are held while the interfaces relax, and the barriers are the mean of its two interfaces'."}, "check_against_measurements": {"summary": "The barrier for holes was compared with five measured junctions (Schafranek et al., 2011; Treske et al., 2015; Baniecki et al., 2017; Kim et al., 2019; Hoffmann et al., 2026), which are too few for a verdict. Two of the five are photoemission values that their authors think 0.3 and 0.4 eV too small, and two more junctions were left out since laboratories disagree. Its mean error was 0.58 eV in a value, more than the measured values' mean size of 0.34 eV, and 0.43 eV in a change between two junctions, which beats predicting no change (0.73 eV) only through one of the five. Two barriers calculated as 1.1 eV were measured as 0.16 and 0.30 eV, and one calculated as −0.54 eV as 0.15 eV. HSE06, which hadn't been chosen beforehand, did better on the same five, with 0.37 eV in a value and 0.16 eV in a change. The barrier for electrons did worse than predicting no change, with a mean error of 1.2 eV on six junctions, whose values were derived from valence offsets and gaps, or from tunnelling fits that their authors call underestimates (Kim et al., 2017 and 2019; Cho et al., 2021). Alloys and the gaps are unchecked.", "properties": {"barrier for holes": {"bar": "missed, with too few cases, an error in a change of 0.43 eV, against a bar of 0.35 and 0.73 for predicting no change, and an error in a value of 0.58 eV, against a bar of 0.17", "least_change_taken_as_resolved": "0.75 eV"}}, "failed": {"barrier for electrons": "an error in a change of 0.83 eV, against a bar of 0.13 and 0.27 for predicting no change"}}, "warnings": "An alloy is one small ordered cell, the interfaces are undoped, and the atoms don't vibrate. Whether a layer could be grown, or would relax its strain, separate or take another structure, is untested. Each bulk layer keeps a centre of inversion, so a ferroelectric is calculated unpolarised. The superlattice's free planes can polarise. In five junctions with a titanate, barring their moves in the plane changed the r²SCAN line-up by up to 0.05 eV. Relaxed in the DFT code's r²SCAN, eleven alloys' lattice constants lay from 0.1% below to 0.8% above the interpolated ones, so an alloy's strains can be out by that much. Two B cations in equal amounts are in rock-salt order, whose gap may be far from a random alloy's. The layers share an AO plane at one interface and a BO₂ plane at the other, and the barriers are the mean of the two. Those planes leave no charge even where the cations' valences differ, so any electron gas is left out.", "definitions": "The barrier for electrons is the second layer's conduction edge less the first's, and that for holes is the first's valence edge less the second's. Of the four methods, the last is the result, and the only one that the check against measurements speaks of. The substrate only sets the lattice in the plane. Strain is positive under tension, against a lattice that in an alloy is interpolated linearly between calculated ones.", "barriers_from_the_first_layer_into_the_second_eV": {"r²SCAN": {"electrons": 0.26, "holes": -0.406}, "HSE06": {"electrons": 0.297, "holes": -0.4}, "dielectric-dependent hybrid": {"electrons": 0.314, "holes": -0.366}, "that hybrid with spin–orbit coupling": {"electrons": 0.576, "holes": -0.368}}, "calculated_alignment": "staggered (type II)", "layers": [{"material": "Ba₀.₅Pb₀.₅HfO₃", "is_an_ordered_model_of_an_alloy": true, "strains_along_the_cell_vectors_in_the_plane_percent": [-2.18, -2.18], "principal_strains_in_the_plane_percent": [-2.18, -2.18], "strain_along_the_growth_percent": 2.02, "mean_bonds_A": {"Hf–O": 2.076}, "mean_B_O_B_angles_degrees": {"in the plane": 161.0, "across the plane": 174.2}, "electronic_permittivity_r2scan": 5.06, "share_of_exact_exchange": 0.197, "orbitals_of_the_edges_r2scan": {"valence": {"O 2p": 0.785, "Pb 6s": 0.209}, "conduction": {"O 2s": 0.112, "O 2p": 0.088, "Hf 5s": 0.006, "Hf 6s": 0.008, "Hf 5d": 0.034, "Ba 5s": 0.007, "Ba 6s": 0.052, "Pb 6p": 0.692}}, "gap_eV": {"r²SCAN": 3.877, "HSE06": 4.486, "dielectric-dependent hybrid": 4.793, "that hybrid with spin–orbit coupling": 3.998}, "structure_before_relaxing_A": {"symbols": ["O", "O", "O", "O", "O", "O", "O", "O", "O", "O", "O", "O", "Hf", "Hf", "Hf", "Hf", "Ba", "Pb", "Ba", "Pb"], "cell": [[5.733, 0.0, 0.0], [0.0, 5.733, 0.0], [0.0, 0.0, 8.398536]], "positions": [[1.289925, 1.576575, -0.209981], [4.156425, 1.289925, 0.209981], [1.576575, 4.443075, -0.209981], [4.443075, 4.156425, 0.209981], [0.286626, 0.0, 2.099634], [2.579874, 2.8665, 2.099634], [1.576575, 1.289925, 4.40925], [4.443075, 1.576575, 3.989287], [1.289925, 4.156425, 4.40925], [4.156425, 4.443075, 3.989287], [-0.286626, 0.0, 6.298902], [3.153126, 2.8665, 6.298902], [0.0, 0.0, 0.0], [2.8665, 2.8665, 0.0], [0.0, 0.0, 4.199268], [2.8665, 2.8665, 4.199268], [2.8665, 0.0, 2.099634], [0.0, 2.8665, 2.099634], [2.8665, 0.0, 6.298902], [0.0, 2.8665, 6.298902]]}, "structure_after_relaxing_A": {"symbols": ["O", "O", "O", "O", "O", "O", "O", "O", "O", "O", "O", "O", "Hf", "Hf", "Hf", "Hf", "Ba", "Pb", "Ba", "Pb"], "cell": [[5.733, 0.0, 0.0], [0.0, 5.733, 0.0], [0.0, -0.025067, 8.455231]], "positions": [[1.193393, 1.649592, 8.397622], [4.065678, 1.200917, 0.040289], [1.667322, 4.507016, 8.414942], [4.539607, 4.058341, 0.057609], [0.063918, -0.006267, 2.113808], [2.715894, 2.860233, 2.113808], [1.667322, 1.188383, 4.267904], [4.539607, 1.662126, 4.170006], [1.193393, 4.045807, 4.285225], [4.065678, 4.51955, 4.187327], [5.669082, -0.0188, 6.341423], [3.017106, 2.8477, 6.341423], [-0.0, 0.0, 0.0], [2.8665, 2.8665, -0.0], [-0.0, -0.012534, 4.227615], [2.8665, 2.853966, 4.227615], [2.879843, -0.006267, 2.113808], [0.105742, 2.860233, 2.113808], [2.853157, -0.0188, 6.341423], [-0.105742, 2.8477, 6.341423]]}}, {"material": "Sr₀.₅Pb₀.₅Zr₀.₇₅Sn₀.₂₅O₃", "is_an_ordered_model_of_an_alloy": true, "strains_along_the_cell_vectors_in_the_plane_percent": [-1.27, -1.27], "principal_strains_in_the_plane_percent": [-1.27, -1.27], "strain_along_the_growth_percent": 1.13, "mean_bonds_A": {"Zr–O": 2.091, "Sn–O": 2.063}, "mean_B_O_B_angles_degrees": {"in the plane": 156.1, "across the plane": 160.1}, "electronic_permittivity_r2scan": 4.92, "share_of_exact_exchange": 0.203, "orbitals_of_the_edges_r2scan": {"valence": {"O 2p": 0.748, "Pb 6s": 0.241}, "conduction": {"O 2s": 0.01, "O 2p": 0.04, "Zr 4d": 0.893, "Pb 6p": 0.049}}, "gap_eV": {"r²SCAN": 3.731, "HSE06": 4.384, "dielectric-dependent hybrid": 4.741, "that hybrid with spin–orbit coupling": 4.206}, "structure_before_relaxing_A": {"symbols": ["O", "O", "O", "O", "O", "O", "O", "O", "O", "O", "O", "O", "Zr", "Zr", "Zr", "Sn", "Sr", "Pb", "Sr", "Pb"], "cell": [[5.733, 0.0, 0.0], [0.0, 5.733, 0.0], [0.0, 0.0, 8.275436]], "positions": [[1.289925, 1.576575, -0.206894], [4.156425, 1.289925, 0.206894], [1.576575, 4.443075, -0.206894], [4.443075, 4.156425, 0.206894], [0.286638, 0.0, 2.068859], [2.579862, 2.8665, 2.068859], [1.289925, 1.576575, 4.344612], [4.156425, 1.289925, 3.930823], [1.576575, 4.443075, 4.344612], [4.443075, 4.156425, 3.930823], [-0.286638, 0.0, 6.206577], [3.153138, 2.8665, 6.206577], [0.0, 0.0, 0.0], [2.8665, 2.8665, 0.0], [0.0, 0.0, 4.137718], [2.8665, 2.8665, 4.137718], [2.8665, 0.0, 2.068859], [0.0, 2.8665, 2.068859], [2.8665, 0.0, 6.206577], [0.0, 2.8665, 6.206577]]}, "structure_after_relaxing_A": {"symbols": ["O", "O", "O", "O", "O", "O", "O", "O", "O", "O", "O", "O", "Zr", "Zr", "Zr", "Sn", "Sr", "Pb", "Sr", "Pb"], "cell": [[5.733, 0.0, 0.0], [0.0, 5.733, 0.0], [-0.001873, 0.006032, 8.304981]], "positions": [[1.176202, 1.696675, 7.99949], [4.00403, 1.141062, 0.213792], [1.727097, 4.597969, 8.091189], [4.554925, 4.042356, 0.305492], [0.352124, 0.086965, 2.077995], [2.503267, 2.902232, 2.089721], [1.277394, 1.615502, 4.472114], [4.068529, 1.231634, 3.928931], [1.662598, 4.507398, 4.37605], [4.453733, 4.12353, 3.832867], [5.379003, -0.080933, 6.226987], [3.227859, 2.8368, 6.21526], [0.0, 0.0, -0.0], [2.8665, 2.8665, -0.0], [-0.000937, 0.003016, 4.152491], [2.865563, 2.869516, 4.152491], [2.888682, -0.140795, 2.097096], [-0.003289, 2.768582, 2.090334], [2.842445, 0.146827, 6.207885], [0.001416, 2.97045, 6.214647]]}}], "superlattice": {"thicknesses_A": {"Ba₀.₅Pb₀.₅HfO₃": 23.3, "Sr₀.₅Pb₀.₅Zr₀.₇₅Sn₀.₂₅O₃": 27.0}, "atoms_held": [1, 3, 6, 8, 11, 14, 17, 20, 23, 26, 29, 31, 34, 36, 39, 42, 45, 48, 51, 53, 56, 59, 63, 66, 70, 73, 76, 79, 82, 85, 89, 92, 95, 98, 102, 105, 108, 111, 115, 118], "structure_before_relaxing_A": {"symbols": ["O", "O", "O", "O", "O", "O", "O", "O", "O", "O", "O", "O", "O", "O", "O", "O", "O", "O", "O", "O", "O", "O", "O", "O", "O", "O", "O", "O", "O", "O", "O", "O", "O", "Hf", "Hf", "Hf", "Hf", "Hf", "Hf", "Hf", "Hf", "Hf", "Hf", "Hf", "Ba", "Ba", "Ba", "Pb", "Pb", "Pb", "Ba", "Ba", "Pb", "Pb", "Pb", "O", "O", "O", "O", "O", "O", "O", "O", "O", "O", "O", "O", "O", "O", "O", "O", "O", "O", "O", "O", "O", "O", "O", "O", "O", "O", "O", "O", "O", "O", "O", "O", "O", "O", "O", "O", "O", "O", "O", "Zr", "Zr", "Zr", "Zr", "Zr", "Zr", "Zr", "Zr", "Zr", "Zr", "Sn", "Sn", "Sn", "Sr", "Sr", "Sr", "Pb", "Pb", "Pb", "Sr", "Sr", "Sr", "Sr", "Pb", "Pb", "Pb"], "cell": [[5.733, 0.0, 0.0], [0.0, 5.733, 0.0], [-0.006087, -0.04933, 50.243073]], "positions": [[1.187306, 1.625329, 50.185465], [1.193393, 1.649592, 8.397622], [1.193393, 1.624525, 16.852853], [4.065678, 1.17585, 8.49552], [4.065678, 1.150783, 16.950751], [1.661235, 4.482753, 50.202785], [1.667322, 4.507016, 8.414942], [1.667322, 4.481949, 16.870173], [4.539607, 4.033274, 8.51284], [4.539607, 4.008207, 16.968071], [0.063918, 5.726733, 2.113808], [0.063918, 5.701666, 10.569039], [0.063918, 5.676599, 19.02427], [2.715894, 2.860233, 2.113808], [2.715894, 2.835166, 10.569039], [2.715894, 2.810099, 19.02427], [1.667322, 1.188383, 4.267904], [1.667322, 1.163316, 12.723135], [1.667322, 1.138249, 21.178366], [4.539607, 1.662126, 4.170006], [4.539607, 1.637059, 12.625237], [4.539607, 1.611992, 21.080468], [1.193393, 4.045807, 4.285225], [1.193393, 4.02074, 12.740456], [1.193393, 3.995673, 21.195687], [4.065678, 4.51955, 4.187327], [4.065678, 4.494483, 12.642558], [4.065678, 4.469416, 21.097789], [5.669082, 5.7142, 6.341423], [5.669082, 5.689133, 14.796654], [3.017106, 2.8477, 6.341423], [3.017106, 2.822633, 14.796654], [3.017106, 2.797566, 23.251885], [-0.0, 0.0, 0.0], [-0.0, 5.707933, 8.455231], [-0.0, 5.682866, 16.910462], [2.8665, 2.841433, 8.455231], [2.8665, 2.816366, 16.910462], [-0.0, 5.720466, 4.227615], [-0.0, 5.695399, 12.682846], [-0.0, 5.670332, 21.138077], [2.8665, 2.853966, 4.227615], [2.8665, 2.828899, 12.682846], [2.8665, 2.803832, 21.138077], [2.879843, 5.726733, 2.113808], [2.879843, 5.701666, 10.569039], [2.879843, 5.676599, 19.02427], [0.105742, 2.860233, 2.113808], [0.105742, 2.835166, 10.569039], [0.105742, 2.810099, 19.02427], [2.853157, 5.7142, 6.341423], [2.853157, 5.689133, 14.796654], [5.627258, 2.8477, 6.341423], [5.627258, 2.822633, 14.796654], [5.627258, 2.797566, 23.251885], [1.177607, 1.623217, 25.022639], [1.175734, 1.629249, 33.32762], [1.173861, 1.635281, 41.632601], [4.003562, 1.073636, 25.541922], [4.001689, 1.079668, 33.846903], [3.999816, 1.0857, 42.151884], [4.00403, 1.141062, 0.213792], [1.728502, 4.524511, 25.114338], [1.726629, 4.530543, 33.419319], [1.724756, 4.536575, 41.7243], [4.554457, 3.97493, 25.633622], [4.552584, 3.980962, 33.938603], [4.550711, 3.986994, 42.243584], [4.554925, 4.042356, 0.305492], [0.351656, 0.019539, 27.406125], [0.349783, 0.025571, 35.711106], [0.34791, 0.031603, 44.016087], [2.502799, 2.834806, 27.417851], [2.500926, 2.840838, 35.722832], [2.499053, 2.84687, 44.027813], [1.276926, 1.548076, 29.800244], [1.275053, 1.554108, 38.105225], [1.27318, 1.56014, 46.410206], [4.068061, 1.164208, 29.257061], [4.066188, 1.17024, 37.562042], [4.064315, 1.176272, 45.867023], [1.66213, 4.439972, 29.70418], [1.660257, 4.446004, 38.009161], [1.658384, 4.452036, 46.314142], [4.453265, 4.056104, 29.160997], [4.451392, 4.062136, 37.465978], [4.449519, 4.068168, 45.770959], [5.380408, 5.578609, 23.250136], [5.378535, 5.584641, 31.555117], [5.376662, 5.590673, 39.860098], [5.374789, 5.596705, 48.165079], [3.227391, 2.769374, 31.54339], [3.225518, 2.775406, 39.848371], [3.223645, 2.781438, 48.153352], [-0.000468, 5.665574, 25.32813], [-0.002341, 5.671606, 33.633111], [-0.004214, 5.677638, 41.938092], [2.866032, 2.799074, 25.32813], [2.864159, 2.805106, 33.633111], [2.862286, 2.811138, 41.938092], [2.8665, 2.8665, -0.0], [-0.001405, 5.66859, 29.480621], [-0.003278, 5.674622, 37.785602], [-0.005151, 5.680654, 46.090583], [2.865095, 2.80209, 29.480621], [2.863222, 2.808122, 37.785602], [2.861349, 2.814154, 46.090583], [2.888214, 5.524779, 27.425226], [2.886341, 5.530811, 35.730207], [2.884468, 5.536843, 44.035188], [5.729243, 2.701156, 27.418464], [5.72737, 2.707188, 35.723445], [5.725497, 2.71322, 44.028426], [2.84385, 0.073369, 23.231034], [2.841977, 0.079401, 31.536015], [2.840104, 0.085433, 39.840996], [2.838231, 0.091465, 48.145977], [0.000948, 2.903024, 31.542777], [-0.000925, 2.909056, 39.847758], [-0.002798, 2.915088, 48.152739]]}, "structure_after_relaxing_A": {"symbols": ["O", "O", "O", "O", "O", "O", "O", "O", "O", "O", "O", "O", "O", "O", "O", "O", "O", "O", "O", "O", "O", "O", "O", "O", "O", "O", "O", "O", "O", "O", "O", "O", "O", "Hf", "Hf", "Hf", "Hf", "Hf", "Hf", "Hf", "Hf", "Hf", "Hf", "Hf", "Ba", "Ba", "Ba", "Pb", "Pb", "Pb", "Ba", "Ba", "Pb", "Pb", "Pb", "O", "O", "O", "O", "O", "O", "O", "O", "O", "O", "O", "O", "O", "O", "O", "O", "O", "O", "O", "O", "O", "O", "O", "O", "O", "O", "O", "O", "O", "O", "O", "O", "O", "O", "O", "O", "O", "O", "O", "Zr", "Zr", "Zr", "Zr", "Zr", "Zr", "Zr", "Zr", "Zr", "Zr", "Sn", "Sn", "Sn", "Sr", "Sr", "Sr", "Pb", "Pb", "Pb", "Sr", "Sr", "Sr", "Sr", "Pb", "Pb", "Pb"], "cell": [[5.733, 0.0, 0.0], [0.0, 5.733, 0.0], [-0.006087, -0.04933, 50.243073]], "positions": [[1.184986, 1.617216, 50.073217], [1.193393, 1.649592, 8.397622], [1.207335, 1.610663, 16.85869], [4.065678, 1.17585, 8.49552], [4.074362, 1.154304, 16.971867], [1.697738, 4.53348, 50.069278], [1.667322, 4.507016, 8.414942], [1.667406, 4.47827, 16.853646], [4.539607, 4.033274, 8.51284], [4.542606, 4.00634, 16.947416], [0.103367, 5.815517, 2.113213], [0.063918, 5.701666, 10.569039], [0.07693, 5.558362, 19.024875], [2.650829, 2.833652, 2.115815], [2.715894, 2.835166, 10.569039], [2.701434, 2.84429, 19.027338], [1.652836, 1.18903, 4.308852], [1.667322, 1.163316, 12.723135], [1.69412, 1.118987, 21.264616], [4.506491, 1.633724, 4.182737], [4.539607, 1.637059, 12.625237], [4.565177, 1.639015, 20.930634], [1.190485, 4.049855, 4.279275], [1.193393, 4.02074, 12.740456], [1.212584, 4.01756, 21.243595], [4.075662, 4.497324, 4.148326], [4.065678, 4.494483, 12.642558], [4.031756, 4.512563, 21.168115], [5.657883, 5.600291, 6.34348], [5.669082, 5.689133, 14.796654], [3.010727, 2.877773, 6.34333], [3.017106, 2.822633, 14.796654], [3.10608, 2.686132, 23.228407], [-0.017934, 0.005042, -0.006164], [0.0, 5.707933, 8.455231], [0.002667, 5.688639, 16.906263], [2.8665, 2.841433, 8.455231], [2.865187, 2.820155, 16.9133], [-0.002714, 5.723843, 4.222928], [0.0, 5.695399, 12.682846], [-0.002946, 5.675064, 21.138425], [2.854035, 2.850682, 4.229815], [2.8665, 2.828899, 12.682846], [2.880376, 2.807097, 21.144154], [2.871591, 5.717342, 2.104522], [2.879843, 5.701666, 10.569039], [2.878809, 5.69396, 19.042578], [0.08615, 2.797927, 2.156276], [0.105742, 2.835166, 10.569039], [0.096261, 2.910376, 18.996889], [2.856606, 5.724011, 6.339307], [2.853157, 5.689133, 14.796654], [5.633247, 2.960214, 6.351929], [5.627258, 2.822633, 14.796654], [5.662773, 2.681399, 23.194014], [1.092641, 1.693363, 25.159345], [1.175734, 1.629249, 33.32762], [1.174549, 1.634549, 41.628196], [3.974597, 1.045047, 25.509093], [4.001689, 1.079668, 33.846903], [3.995349, 1.080209, 42.142189], [4.022708, 1.151974, 0.027593], [1.751375, 4.550144, 25.125584], [1.726629, 4.530543, 33.419319], [1.72543, 4.536543, 41.732191], [4.550643, 3.96443, 25.497211], [4.552584, 3.980962, 33.938603], [4.555695, 3.982512, 42.242118], [4.594788, 4.013991, 0.237113], [0.320639, 0.039743, 27.392521], [0.349783, 0.025571, 35.711106], [0.33186, 0.033763, 44.013885], [2.513684, 2.840076, 27.418477], [2.500926, 2.840838, 35.722832], [2.513696, 2.827726, 44.022877], [1.265445, 1.553739, 29.773433], [1.275053, 1.554108, 38.105225], [1.275481, 1.554752, 46.403319], [4.061727, 1.162322, 29.257754], [4.066188, 1.17024, 37.562042], [4.057246, 1.166911, 45.91106], [1.65596, 4.440698, 29.695215], [1.660257, 4.446004, 38.009161], [1.663941, 4.458574, 46.26576], [4.435743, 4.069232, 29.183699], [4.451392, 4.062136, 37.465978], [4.45788, 4.05925, 45.782456], [5.515459, 5.835187, 23.216147], [5.384227, 5.612887, 31.55447], [5.376662, 5.590673, 39.860098], [5.433857, 5.530482, 48.174628], [3.216356, 2.760932, 31.543884], [3.225518, 2.775406, 39.848371], [3.181522, 2.848509, 48.141939], [0.01648, 5.629864, 25.317837], [-0.002341, 5.671606, 33.633111], [-0.006215, 5.681648, 41.935496], [2.850834, 2.764313, 25.32778], [2.864159, 2.805106, 33.633111], [2.864102, 2.810837, 41.935371], [2.881252, 2.885484, -0.016364], [-0.01556, 5.650093, 29.48522], [-0.003278, 5.674622, 37.785602], [0.004715, 5.687237, 46.085681], [2.866802, 2.801424, 29.482194], [2.863222, 2.808122, 37.785602], [2.85366, 2.813807, 46.082961], [2.886532, 5.515148, 27.429169], [2.886341, 5.530811, 35.730207], [2.881732, 5.545834, 44.038516], [5.772538, 2.626442, 27.376359], [5.72737, 2.707188, 35.723445], [5.727238, 2.734047, 44.035093], [2.898976, -0.051016, 23.216772], [2.841561, 0.073291, 31.530346], [2.840104, 0.085433, 39.840996], [2.840978, 0.07276, 48.127829], [0.005393, 2.871405, 31.533323], [-0.000925, 2.909056, 39.847758], [-0.050104, 2.949891, 48.199279]]}}, "run_times": ["r²SCAN relaxation of a strained layer in the DFT code, 4 runs (20 atoms): 41 to 159 s each on 16 vCPUs (AMD EPYC, Intel Xeon).", "r²SCAN bands and permittivity of a strained layer in the DFT code, 2 runs (20 atoms): 189 to 241 s each on 16 vCPUs (Intel Xeon).", "r²SCAN, HSE06, dielectric-dependent hybrid and spin–orbit levels of a strained layer in the DFT code, 2 runs (20 atoms): 166 to 351 s each on 16 vCPUs (AMD EPYC, Intel Xeon).", "r²SCAN relaxation of the superlattice (120 atoms): 448 s on 16 vCPUs (Intel Xeon)."]}